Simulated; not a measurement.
{"formula": "Ag2Al2Te3S", "space_group": "C2", "property": "point defect", "of": {"defect": "Te vacancy", "site": ["Te", "2a", 0, 0.7032, 0]}, "method": {"name": "DD-RSH-CAM supercell at one k-point, with the atoms held where r²SCAN+rVV10 left them after a search in PBEsol, and corrected for its size", "program": "VASP 6.6.1, with our DFT code for the band gap and the permittivities, and pydefect 0.10.1 for the correction", "known_error": "Seven anion vacancies' levels were 0.2 eV from measured ones on average."}, "notes": ["Charges from +2 to −2 were calculated, in a supercell of 48 atoms whose images lie 11.5 Å apart. There, at one mean-value k-point, away from Γ, VASP relaxed 17 defect structures with PBEsol, and then, with r²SCAN+rVV10, the best at each charge that the defect held. A relaxation stops, often at its first step in the second functional, once it is predicted to gain under 4 meV more in the first or 8 meV in the second, and that gain is counted. One that runs out of steps may have up to 50 meV left. The size correction (after Kumagai and Oba) uses a static permittivity of 8.9 to 9.5 by axis. Of two sites it is on the one that is lowest at a charge of +2, by 0.35 eV in PBEsol. Its other charges were started only there, and on another site its levels may differ.", "The remaining notes are on the crystal's structure and ground state.", "r²SCAN+rVV10 puts Cu's and Ag's filled d levels too high, so such a compound's gap is typically 0.6 to 1.1 eV too narrow, and can close."], "caution": "Some of these results are doubtful; see the notes after them.", "structure": {"cell": {"a": 12.931, "b": 6.252, "c": 6.12, "beta": 116.75}, "sites": [["Ag", "4c", 0.1121, 0, 0.8313], ["Al", "4c", 0.1183, 0.4647, 0.3849], ["Te", "2a", 0, 0.7032, 0], ["Te", "4c", 0.2476, 0.2207, 0.2635], ["S", "2b", 0, 0.2751, 0.5]], "relaxed_in": "r²SCAN+rVV10", "starting_structure": "a calculated one, made by putting other elements into a structure from the Materials Project or the Crystallography Open Database and relaxing it with the learned potential PET-OMat"}, "values": {"host_band_gap_eV": 2.54, "stable_charges": [2, 0, -1, -2], "transition_levels": [{"charges": "+2/0", "above_valence_band_eV": 0.83, "below_conduction_band_eV": 1.71}, {"charges": "0/-1", "above_valence_band_eV": 1.65, "below_conduction_band_eV": 0.88}, {"charges": "-1/-2", "above_valence_band_eV": 1.91, "below_conduction_band_eV": 0.63}]}, "ground_state": {"method": "r²SCAN+rVV10", "program": "our DFT code", "energy_above_hull_meV_per_atom": 37, "magnetic_order": "none"}, "notes_on_the_results": {"notes": ["VASP then ran DD-RSH-CAM on five of the defect's structures and on the perfect cell, with the atoms held. Those are the states that were stable in r²SCAN or might become so, and the hybrid hasn't tested any other charge. The valence-band top is the perfect cell's highest level, moved by r²SCAN's step from its k-point to the true top, and the gap of 2.5 eV is DD-RSH-CAM's by our DFT code. These values leave out spin–orbit coupling, which narrows the ground state's gap by 0.09 eV. DD-RSH-CAM's share of exact exchange falls from 100% at short range to 14% at long range, which is the inverse of the crystal's electronic permittivity, and is half way between at 0.4 Å.", "As the Fermi level rises through the gap, the defect's charge goes from +2 to 0, then −1, then −2. (+2/0) lies 0.83 eV above the valence-band top and 1.71 eV below the conduction-band bottom. It takes more than one electron at once (negative U), and there the charge +1 lies 0.64 eV higher. (0/−1) lies 1.65 eV above the valence-band top and 0.88 eV below the conduction-band bottom. (−1/−2) lies 1.91 eV above the valence-band top and 0.63 eV below the conduction-band bottom.", "Counting from the valence-band top, the study from r²SCAN+rVV10's energies, in HSE06's gap of 2.2 eV, has (+2/0) at 0.40 eV; (0/−1) at 1.38 eV; (−1/−2) at 1.67 eV. That puts (+2/0) 1.75 eV, (0/−1) 0.77 eV and (−1/−2) 0.48 eV below HSE06's conduction-band bottom.", "At a charge of +2, one Al atom nearby moves 1.0 Å away from the site, and then has 1 S at 2.21 Å and 2 Te at 2.56 Å, while one other Al atom moves 1.0 Å away from the site. At a charge of 0, one Ag atom nearby moves 1.8 Å towards the site, and then has 1 Ag at 2.62 Å, 1 Te at 2.80 Å and 2 Al at 2.83 to 2.87 Å, while one other Ag atom moves 1.8 Å towards the site. At a charge of −1, with one unpaired electron and 70% of the atoms' spin on two Al, two Ag and two Te, one Ag atom nearby moves 2.2 Å, into the empty site, and then has 2 Al at 2.59 to 2.65 Å and 1 Ag at 2.73 Å, while one other Ag atom moves 1.3 Å. At a charge of −2, one Ag atom nearby moves 2.5 Å, into the empty site, and then has 2 Al at 2.46 to 2.59 Å and 1 Ag at 2.72 Å, while one other Ag atom moves 1.4 Å.", "At a charge of −1 and −2 it has in effect become Ag on Te's site beside a vacancy of Ag. No barrier to that change was calculated, so a plain vacancy may persist, with other levels. Only the nearest neighbours are listed, so longer bonds may be left out."]}, "run_times": {"this_property": ["Our DFT code, r²SCAN DFPT permittivity and Born charges with their ground state (8 atoms, 72 k-points, further k-points of its own for the field's response): 35 s on 16 vCPUs (AMD EPYC).", "Our DFT code, RPA@r²SCAN dielectric matrix at one q-point with its ground state (8 atoms, 4 k-points, 922 empty bands, 150 eV screening cutoff): 51 s on 16 vCPUs (Intel Xeon).", "Our DFT code, DD-RSH-CAM single point (8 atoms, 50 k-points): 97 s on 16 vCPUs (AMD EPYC).", "Our DFT code, DD-RSH-CAM's screened stand-in single point with band energies (8 atoms, 50 k-points, bands at 4 k-points): 99 s on 16 vCPUs (AMD EPYC).", "Our DFT code, r²SCAN single point, 2 runs (8 atoms): 8 s (48 k-points) and 11 s (180 k-points) on 4 vCPUs.", "Our DFT code, r²SCAN single point with band energies, 3 runs (8 atoms): from 8 s (48 k-points, bands at 5 k-points) to 20 s (48 k-points, bands at 106 k-points) on 4 vCPUs, summing to 36 s.", "Our DFT code, HSE06 single point with band energies (8 atoms, 50 k-points, bands at 4 k-points): 2.2 min on 16 vCPUs (AMD EPYC).", "Our DFT code, r²SCAN DFPT Γ-point phonons, permittivity and Born charges with their ground state (8 atoms, 72 k-points, further k-points of its own for the field's response): 76 s on 16 vCPUs (Intel Xeon).", "pydefect, finite-size charge corrections, 21 runs: 1 to 4 s each on 4 vCPUs, summing to 45 s.", "Its runs, timed or not, include those on the perfect crystal, and the semilocal search for the defect's structures."]}}